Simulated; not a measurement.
{"formula": "Cu2HfSeS2", "space_group": "C2/m", "property": "elastic stiffness", "method": {"name": "r²SCAN, from the stresses under strains of about 1% with the atoms relaxed, at 0 K", "program": "dft", "known_error": "In our tests of r²SCAN on semiconductors and insulators without moments, the bulk modulus was typically 6% from the measured one (167 crystals), and the shear modulus 4%, mostly too high (57)."}, "notes": ["The constants are the independent ones, in Voigt's notation, with x along a and y in the plane of a and b.", "The first three moduli are a polycrystal's, as Hill's means of Reuss's and Voigt's bounds, and they give the sound speeds and the Debye temperature. The hydrostatic bulk modulus is a single crystal's, in the limit of zero pressure. The minimum conductivity is Cahill's estimate of what vibrations alone would carry in the same solid fully disordered, at high temperature, and isn't the crystal's.", "An elastically stable crystal can still have unstable vibrations.", "The values leave out spin–orbit coupling.", "The remaining notes are on the crystal's structure and ground state.", "r²SCAN puts Cu's and Ag's filled d levels too high, so such a compound's gap is typically 0.6 to 1.1 eV too narrow, and can close."], "caution": "Some of these results are doubtful; see the notes after them.", "structure": {"cell": {"a": 18.426, "b": 3.763, "c": 6.621, "beta": 94.85}, "sites": [["Cu", "4i", 0.0403, 0, 0.1673], ["Cu", "4i", 0.2936, 0, 0.5368], ["Hf", "4i", 0.3493, 0, 0.951], ["Se", "4i", 0.4201, 0, 0.6309], ["S", "4i", 0.0885, 0, 0.8545], ["S", "4i", 0.2437, 0, 0.215]], "relaxed_in": "r²SCAN", "starting_structure": "a calculated one from the Open Quantum Materials Database"}, "values": {"bulk_modulus_GPa": 59.8, "shear_modulus_GPa": 25.2, "young_modulus_GPa": 66.2, "poisson_ratio": 0.32, "elastically_stable": true, "elastic_constants_GPa": {"C11": 136, "C12": 44.1, "C13": 42.1, "C22": 130, "C23": 38.0, "C33": 77.4, "C44": 10.0, "C55": 38.0, "C66": 23.6, "C15": 15.6, "C25": 14.0, "C35": 17.9, "C46": 1.1}, "density_g_per_cm3": 6.51, "hydrostatic_bulk_modulus_GPa": 53.9, "bulk_modulus_bounds_GPa": [53.9, 65.7], "shear_modulus_bounds_GPa": [21.4, 28.9], "universal_anisotropy_index": 2.0, "bulk_over_shear_modulus": 2.38, "young_moduli_along_x_y_z_GPa": [107, 106, 55.7], "linear_compressibilities_along_x_y_z_per_TPa": [3.59, 4.2, 10.8], "longitudinal_sound_speed_km_per_s": 3.79, "transverse_sound_speed_km_per_s": 1.97, "mean_sound_speed_km_per_s": 2.2, "debye_temperature_K": 245, "minimum_lattice_thermal_conductivity_W_per_m_K": 0.6}, "ground_state": {"method": "r²SCAN", "program": "dft", "energy_above_hull_meV_per_atom": 24, "magnetic_order": "none"}, "notes_on_the_results": {"notes": ["The crystal is so anisotropic that its polycrystal's shear modulus, and what follows from that, is only a rough guide."]}, "run_times": {"this_property": ["r²SCAN relaxation in a fixed cell for the elastic constants, 9 runs (12 atoms, 240 k-points): from 11 s (3 steps) to 1.8 min (5 steps) on 16 vCPUs, summing to 9.8 min.", "r²SCAN single point for the elastic constants (12 atoms, 240 k-points): 20 s on 16 vCPUs (Intel Xeon).", "Together these used 2.7 vCPU-hours."]}}